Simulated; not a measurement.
{"formula": "Cs2Cu2CrTe4", "space_group": "C2/m", "property": "magnetic ground state among collinear orders", "method": {"name": "r²SCAN+rVV10", "program": "dft", "known_error": "On metals of V to Ni other than oxides and halides in our tests, it told rightly whether a magnet has a net moment or is an antiferromagnet in 82 of 96, made strong magnets' net moments 14% too large on average, and gave moments to 13 of 22 that have no magnetic order. Its competing phases and elements may have used any of our builds. Put on one zero, their energies agreed within 0.13 meV per atom in nine of ten, but about one magnetic run in fifty ended in another state."}, "notes": ["The moments are spins alone, and a site's is that within a sphere whose radius is about 0.4 of its atom's shortest bond.", "A label such as Te1 counts that element's sites, in the structure's order.", "The values with spin–orbit coupling rest on a further run, with no atom moved and the spins started along c. All the others leave it out.", "The polarisation is averaged over about 0.1 eV.", "Moments that are too large can reverse the polarisation's sign, as they do in iron.", "In our tests, without rVV10, r²SCAN made most magnetic metals' net moments too large, a few by over half. A weak moment can be several times too large, and even a large one may not be real."], "caution": "Some of these results are doubtful; see the notes after them.", "structure": {"cell": {"a": 15.635, "b": 4.11, "c": 8.76, "beta": 108.32}, "sites": [["Cs", "4i", 0.1315, 0, 0.5583], ["Cu", "4i", 0.3049, 0, 0.0125], ["Cr", "2a", 0, 0, 0], ["Te", "4i", 0.1858, 0, 0.164], ["Te", "4i", 0.4764, 0, 0.1965]], "relaxed_in": "r²SCAN+rVV10", "starting_structure": "a calculated one from the Alexandria database"}, "values": {"magnetic_order": "ferromagnetic", "kind_of_order_is_decided_in_this_method": false, "net_moment_μB_per_formula_unit": 2.86, "magnetisation_T": 0.12, "site_moments_μB": {"Cr": 3.2, "Te1": -0.05, "Te2": -0.09}, "spin_polarisation_at_fermi_level_percent": 12, "with_spin_orbit": {"sizes_of_spin_moments_μB": {"Cr": 3.2}, "net_spin_moment_μB_per_formula_unit": 2.92}, "without_it_on_the_same_k_points": {"sizes_of_spin_moments_μB": {"Cr": 3.2}, "net_spin_moment_μB_per_formula_unit": 2.93}, "list_of_orders": [{"order": "spins opposed in none of the Cr–Cr pairs at 4.11 Å, none at 8.08 Å and all at 8.76 Å", "energy_meV_per_magnetic_atom": -0.6}, {"order": "spins opposed in none of the Cr–Cr pairs at 4.11 Å, none at 8.08 Å and half at 8.76 Å", "energy_meV_per_magnetic_atom": -0.3}, {"order": "parallel spins", "energy_meV_per_magnetic_atom": 0}, {"order": "spins opposed in none of the Cr–Cr pairs at 4.11 Å, all at 8.08 Å and all at 8.76 Å", "energy_meV_per_magnetic_atom": 1.7}, {"order": "spins opposed in all of the Cr–Cr pairs at 4.11 Å, half at 8.08 Å and all at 8.76 Å", "energy_meV_per_magnetic_atom": 41}]}, "ground_state": {"method": "r²SCAN+rVV10", "program": "dft", "energy_above_hull_meV_per_atom": 9}, "notes_on_the_results": {"notes": ["By their coarse meshes of k-points, the list's energies can be several meV off.", "The magnetic order is undecided, since the lowest states are too close to rank with confidence. One of them has opposed spins and no net moment, and the values are for another.", "No state is clearly lower than this one, of those found from eight collinear starts. The list's distances and energies, per Cr, are from rougher runs with fewer k-points, on the structure relaxed from parallel spins. With the full k-points, and relaxed only where that promised a gain, the best other state lies 0.2 meV per Cr lower. That is so slight that parallel spins are shown by convention. The list leaves out further states, from +4.7 up."]}}